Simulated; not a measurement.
{"formula": "Na3PaSn2Te6", "space_group": "C2/m", "property": "relaxed structure and formation energy", "method": {"name": "r²SCAN+rVV10", "program": "dft", "known_error": "On compounds of Pa to Cm in our tests, with or without rVV10, it missed over 50 measured formation enthalpies by 0.07 to 0.08 eV per atom and 147 volumes by 2.2% on average. Its competing phases and elements may have used any of our builds. Put on one zero, their energies agreed within 0.13 meV per atom in nine of ten, but about one magnetic run in fifty ended in another state."}, "notes": ["A learned potential took the relaxation's first steps, and DFT finished it. No distortion of lower symmetry was looked for, except any that an order of spins or orbitals brings, so the crystal may be unstable against one.", "The values with spin–orbit coupling rest on a further run, with no atom moved. All the others leave it out. With Pa to Cm we haven't tested the coupling's effect on the formation energy against measurement, and it can differ much between functionals and between programs.", "The hull is built from a list of measured and predicted phases of these elements, in the same method. Most of those were relaxed by a learned potential and then loosely by DFT, which in a few left the potential's cell as it was.", "In our tests the cohesive energies of Th to Cm missed by up to 1 eV per atom.", "A label such as Na1 counts that element's sites, in the structure's order.", "Our list of phases has no other structure of this formula, so none was compared.", "Few compounds of Pa have been made, so a missing competing phase is likelier than usual.", "Protactinium has no stable isotope, so this crystal is radioactive.", "Without spin–orbit coupling, a narrow gap in r²SCAN+rVV10 of a compound of Sb, Te, Hg or Tl can be too wide as well as too narrow.", "With spin–orbit coupling a gap in r²SCAN+rVV10 is usually too narrow, so it needn't be nearer the real one than the gap without."], "values": {"formation_energy_eV_per_atom": -0.852, "energy_above_hull_meV_per_atom": 0, "cohesive_energy_eV_per_atom": 3.54, "band_gap_eV": 0.82, "gap_is_direct": false, "least_direct_gap_eV": 0.84, "density_g_per_cm3": 5.65, "volume_Å3_per_atom": 31.93, "magnetic_order": "none", "formation_energy_with_spin_orbit_eV_per_atom": -0.853, "band_gap_with_spin_orbit_eV": 0.64, "least_direct_gap_with_spin_orbit_eV": 0.67, "dimensions_of_bonding": 3, "is_polar": false, "nearest_neighbours_Å": {"Pa–Te": 3.01, "Sn–Te": 3.14, "Na–Te": 3.2}, "neighbours": {"Na1": "6 Te (4 at 3.20 and 2 at 3.33 Å) [NaTe₆ octahedron, angles 85 to 95°]", "Na2": "6 Te (2 at 3.20 and 4 at 3.26 Å) [NaTe₆ octahedron, angles 84 to 94°]", "Pa": "6 Te (2 at 3.01 and 4 at 3.02 Å) [PaTe₆ octahedron]", "Sn": "6 Te (2 at 3.14, 2 at 3.16 and 2 at 3.17 Å) [SnTe₆ octahedron, angles 83 to 94°]", "Te1": "1 Pa at 3.01 Å, 2 Sn at 3.14 Å and 3 Na (2 at 3.26 and 1 at 3.33 Å)", "Te2": "1 Pa at 3.02 Å, 2 Sn at 3.16 and 3.17 Å and 3 Na (2 at 3.20 and 1 at 3.26 Å)"}, "lowest_mixture_of_other_formulas": [{"formula": "Na3PaTe4", "space_group": "P2/c", "share_of_atoms": 0.667, "formation_energy_eV_per_atom": -1.119, "structure_is_from": "Alexandria"}, {"formula": "SnTe", "space_group": "Fm-3m", "share_of_atoms": 0.333, "formation_energy_eV_per_atom": -0.283, "structure_is_from": "the Materials Project"}], "energy_above_that_mixture_meV_per_atom": -11}, "structure": {"cell": {"a": 7.821, "b": 13.558, "c": 7.687, "beta": 109.9}, "sites": [["Na", "2a", 0, 0, 0], ["Na", "4g", 0, 0.3266, 0], ["Pa", "2d", 0, 0.5, 0.5], ["Sn", "4h", 0, 0.1652, 0.5], ["Te", "4i", 0.2594, 0, 0.7343], ["Te", "8j", 0.2376, 0.3402, 0.7341]], "relaxed_in": "r²SCAN+rVV10", "before_relaxation": {"source": "a calculated one from the Alexandria database", "space_group": "C2/m", "cell": {"a": 7.902, "b": 13.699, "c": 7.806, "beta": 109.82}, "sites": [["Na", "2a", 0, 0, 0], ["Na", "4g", 0, 0.3263, 0], ["Pa", "2d", 0, 0.5, 0.5], ["Sn", "4h", 0, 0.1651, 0.5], ["Te", "4i", 0.2604, 0, 0.7312], ["Te", "8j", 0.2359, 0.341, 0.7312]]}}, "notes_on_the_results": {"notes": ["Through its 6 Te, each Na shares edges with 6 Na, 2 Pa and 4 Sn, and corners with 2 Pa and 4 Sn. Through its 6 Te, Pa shares edges with 6 Na and 6 Sn, and corners with 6 Na. Through its 6 Te, Sn shares edges with 6 Na, 3 Pa and 3 Sn, and corners with 6 Na.", "The formation energy is relative to bcc Na, tetragonal Pa, grey Sn and trigonal Te.", "The relaxed crystal is itself among the listed phases, one from Alexandria.", "No moments survive from a start with parallel spins.", "The band gap is indirect, from the zone-boundary point k = (0, 1, 0) to the zone-boundary point k = (0, 1, 0.5). The least direct gap lies at the zone-boundary point k = (0, 1, 0). Here k is in the reciprocal axes of the conventional cell.", "Spin–orbit coupling changes the gap by at most a third, and on average narrows the direct gaps by under a third of the least one, so the bands are taken not to be inverted by it."]}, "run_times": {"relaxation_and_ground_state": ["The learned potential PET-MAD, first guess at the structure, which DFT may not use (12 atoms): 14 s on 4 vCPUs (AMD EPYC).", "r²SCAN+rVV10 single point, 2 runs (12 atoms): 23 s (36 k-points) and 29 s (3×3×3 k-mesh, spin-polarised) on 4 vCPUs (Intel Xeon).", "r²SCAN+rVV10 single point, 2 runs (12 atoms): 7 s (5×5×5 k-mesh) and 17 s (160 k-points) on 16 vCPUs.", "r²SCAN+rVV10 relaxation (12 atoms, 60 k-points, 5 steps): 11 s on 16 vCPUs (AMD EPYC).", "r²SCAN+rVV10 single point with band energies, 3 runs (12 atoms, 4×4×4 k-mesh): from 7 s (bands at 30 k-points) to 27 s (bands at 96 k-points) on 16 vCPUs, summing to 49 s.", "r²SCAN+rVV10+SOC single point with band energies, 2 runs (12 atoms, 36 k-points): 28 s (with a search for the band edges over many further k-points) and 31 s (bands at 9 k-points) on 16 vCPUs (Intel Xeon).", "Together these used 43 vCPU-minutes."]}}